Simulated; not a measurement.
{"formula": "Hf5MnZn4", "space_group": "P4/mmm", "property": "phonon-limited electrical resistivity", "method": {"name": "Harmonic phonons and their coupling to the electrons by linear response in r²SCAN, without spin–orbit coupling, and then the Boltzmann equation, whose result our own script scales to the converged plasma energy", "program": "dft", "known_error": "In our tests it gave 0.35 to 1.6 times the measured resistivities of 37 compounds, and typically 0.85 times."}, "notes": ["The mesh of phonons stands for a supercell 13 Å wide. The electrons' smearing of 0.4 eV, with which the phonons were calculated, can hide a weak charge-density wave. For the sums over the Fermi surface, the phonons and their coupling were interpolated onto a much denser mesh.", "The resistivity that is given without an axis is the inverse of the conductivity's mean over directions, the mean free path is a mean too, and the plasma energy a root mean square.", "In our tests on 20 superconductors, λ in r²SCAN was typically 1.5 times the value inferred from experiment."], "caution": "Some of these results are doubtful; see the notes after them.", "structure": {"cell": {"a": 3.244, "c": 16.403}, "sites": [["Hf", "1a", 0, 0, 0], ["Hf", "2g", 0, 0, 0.2037], ["Hf", "2g", 0, 0, 0.4089], ["Mn", "1d", 0.5, 0.5, 0.5], ["Zn", "2h", 0.5, 0.5, 0.1014], ["Zn", "2h", 0.5, 0.5, 0.3052]], "relaxed_in": "r²SCAN", "starting_structure": "a calculated one from the Open Quantum Materials Database"}, "values": {"resistivity_300K_microohm_cm": 32, "resistivity_by_axis_300K_microohm_cm": {"a": 24, "c": 110}, "resistivity_rise_300K_percent_per_K": 0.36, "resistivity_77K_microohm_cm": 5.5, "resistivity_of_8nm_wire_along_best_of_three_axes_300K_microohm_cm": 49, "current_weighted_mean_free_path_300K_nm": 9.8, "drude_lifetime_300K_fs": 23, "electronic_thermal_conductivity_by_wiedemann_franz_300K_W_per_m_K": 23, "plasma_energy_eV": 2.5, "plasma_energy_by_axis_eV": {"a": 3.0, "c": 1.3}, "root_mean_square_fermi_speed_1e6_m_per_s": 0.38, "states_of_both_spins_at_fermi_level_per_eV_per_atom": 0.3, "electron_phonon_coupling_lambda": 0.16, "transport_electron_phonon_coupling": 0.18, "phonon_energy_below_which_half_of_the_transport_coupling_lies_meV": 14, "phonon_energy_below_which_half_of_the_resistivity_at_77K_lies_meV": 12}, "ground_state": {"method": "r²SCAN", "program": "dft", "energy_above_hull_meV_per_atom": 19, "magnetic_order": "none"}, "notes_on_the_results": {"notes": ["In μΩ cm, the resistivity is 1207 times the transport coupling, λ_tr, over the square of the plasma energy in eV, times 0.96 for how fully 300 K excites the phonons, and times 1.01 for the rest: the current favours the states that scatter least, and the bands change within kT of the Fermi level. The rise with temperature and the value at 77 K are by Ziman's formula, which at 77 K lay 10 to 80% above the full Boltzmann equation in our tests.", "The wire is a square one along a, the best of three directions at right angles, whose walls scatter every electron diffusely. Wires in other directions may differ: in our two tests on cubic metals, they gave up to 7% more in NiAl, and about twice as much in ReO₃.", "The mean free path isn't scaled to the converged plasma energy, and its convergence with the mesh for the Fermi surface wasn't checked. With an eighth of the points on the mesh for the Fermi surface, the resistivity comes out within 1%, and the wire's differs by under 1%. The full mesh's density of states is within 3% of the converged one. The phonons' own mesh wasn't refined. At q = (0, 0, 0.5), q = (0.5, 0, 0.5) and q = (0.5, 0.5, 0.5) in the reciprocal axes of the cell that is given, where a distortion would double the primitive cell, the phonons are merely interpolated, so an instability there could be missed."]}, "run_times": {"this_property": ["r²SCAN single point, 2 runs (10 atoms): 7 s (50 k-points) and 36 s (484 k-points) on 4 vCPUs (Intel Xeon).", "r²SCAN relaxation (10 atoms, 256 k-points, 3 steps): 11 s on 16 vCPUs (Intel Xeon).", "r²SCAN DFPT electron–phonon coupling with its ground state, Boltzmann resistivity and Eliashberg equations (10 atoms, 432 k-points, 16-point q-mesh, 8,192-point fine k- and q-mesh): 21 min on 60 vCPUs (Intel Xeon).", "Together these used 21 vCPU-hours."]}}